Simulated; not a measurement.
{"series": "The ions of PtCp₂₋ₙ(OH)ₙ, in the gas", "what_changes": "the number of Cp ligands that OH replaces, n", "about": "These values are gathered from the members' own records, and the series may have further members that aren't given here. A pair of members is compared in the methods that have both. The methods disagree on it if two put it in opposite orders, each by more than any stated margin, and it's otherwise too close to tell if one is within that margin. Signs are counted likewise. A percentage is null where the mean size is within the margin. Agreement between methods doesn't show that they're right.", "quantities": [{"quantity": "the vertical ionisation energy, in eV", "methods_and_checks": ["Single points in PySCF, in a triple-zeta basis with diffuse functions (quadruple zeta for CCSD(T)), on ωB97X-D3(BJ) structures, with a shared spin–orbit shift and, unless the value is vertical, zero-point energy. A member may never have been made. The check that follows covers only the members that are marked as within it. On 24 measured vertical ionisation energies of transition metals' compounds (d⁰ and d¹⁰ halides and oxides, metallocenes and two carbonyls), ωB97M-V is off by a mean of 0.22 eV (2.3%), which passes the limit of 5% that was set beforehand, as do its trends."], "members": [{"member": "PtCp2", "ωB97M-V": 6.83, "PBE0-D3(BJ)": 6.65, "r²SCAN-D4": 6.55, "B2GP-PLYP-D3(BJ)": 6.71}, {"member": "PtCp(OH)", "ωB97M-V": 8.11, "PBE0-D3(BJ)": 7.98, "r²SCAN-D4": 7.87, "B2GP-PLYP-D3(BJ)": 8.15, "CCSD(T)": 8.25}, {"member": "Pt(OH)2", "note": "In ωB97M-V, Pt(OH)2⁺ at the neutral's structure is a mixture of spins (⟨S²⟩ is 1.04, against 0.75 for a pure doublet), and no energy is corrected for that. The singlet of Pt(OH)2 lies too close to its triplet to be sure of its spin.", "ωB97M-V": 9.74, "PBE0-D3(BJ)": 9.63, "r²SCAN-D4": 9.49, "B2GP-PLYP-D3(BJ)": 10.07, "CCSD(T)": 9.72}], "agreement": {"margin": 0.05, "all methods": {"on_each_member's_sign": {"agree": 3, "disagree": 0}, "on_each_pair's_order": {"agree": 3, "disagree": 0}}, "PBE0-D3(BJ) against ωB97M-V": {"on_each_member's_sign": {"agree": 3, "disagree": 0}, "on_each_pair's_order": {"agree": 3, "disagree": 0}, "mean_difference": -0.14, "mean_absolute_difference_as_percent_of_the_mean_size": 1.7, "mean_absolute_difference_in_changes_between_members_as_percent_of_their_mean_size": 2.4}, "r²SCAN-D4 against ωB97M-V": {"on_each_member's_sign": {"agree": 3, "disagree": 0}, "on_each_pair's_order": {"agree": 3, "disagree": 0}, "mean_difference": -0.257, "mean_absolute_difference_as_percent_of_the_mean_size": 3.1, "mean_absolute_difference_in_changes_between_members_as_percent_of_their_mean_size": 1.4}, "B2GP-PLYP-D3(BJ) against ωB97M-V": {"on_each_member's_sign": {"agree": 3, "disagree": 0}, "on_each_pair's_order": {"agree": 3, "disagree": 0}, "mean_difference": 0.0833, "mean_absolute_difference_as_percent_of_the_mean_size": 2.0, "mean_absolute_difference_in_changes_between_members_as_percent_of_their_mean_size": 15.5}, "CCSD(T) against ωB97M-V": {"on_each_member's_sign": {"agree": 2, "disagree": 0}, "on_each_pair's_order": {"agree": 1, "disagree": 0}, "mean_difference": 0.06, "mean_absolute_difference_as_percent_of_the_mean_size": 0.9, "mean_absolute_difference_in_changes_between_members_as_percent_of_their_mean_size": 9.8}}}, {"quantity": "the adiabatic ionisation energy, in eV", "methods_and_checks": ["Single points in PySCF, in a triple-zeta basis with diffuse functions (quadruple zeta for CCSD(T)), on ωB97X-D3(BJ) structures, with a shared spin–orbit shift and, unless the value is vertical, zero-point energy. A member may never have been made. Each ion has the lowest form that any start reached. Other isomers weren't searched for, and may lie lower. The check that follows covers only the members that are marked as within it. On 23 measured adiabatic ionisation energies of transition metals' compounds (small oxides, carbonyls, Cp compounds and three monofluorides), ωB97M-V is off by a mean of 0.22 eV (2.9%), which passes the limit of 5% that was set beforehand, as do its trends."], "members": [{"member": "PtCp2", "note": "It's within the check.", "ωB97M-V": 5.89, "PBE0-D3(BJ)": 5.9, "r²SCAN-D4": 5.96, "B2GP-PLYP-D3(BJ)": 5.97}, {"member": "PtCp(OH)", "ωB97M-V": 7.34, "PBE0-D3(BJ)": 7.28, "r²SCAN-D4": 7.23, "B2GP-PLYP-D3(BJ)": 7.38, "CCSD(T)": 7.49}, {"member": "Pt(OH)2", "note": "The singlet of Pt(OH)2 lies too close to its triplet to be sure of its spin. The quartet of Pt(OH)2⁺ lies too close to its doublet to be sure of its spin.", "ωB97M-V": 9.65, "PBE0-D3(BJ)": 9.54, "r²SCAN-D4": 9.42, "B2GP-PLYP-D3(BJ)": 9.49, "CCSD(T)": 9.53}], "agreement": {"margin": 0.05, "all methods": {"on_each_member's_sign": {"agree": 3, "disagree": 0}, "on_each_pair's_order": {"agree": 3, "disagree": 0}}, "PBE0-D3(BJ) against ωB97M-V": {"on_each_member's_sign": {"agree": 3, "disagree": 0}, "on_each_pair's_order": {"agree": 3, "disagree": 0}, "mean_difference": -0.0533, "mean_absolute_difference_as_percent_of_the_mean_size": 0.8, "mean_absolute_difference_in_changes_between_members_as_percent_of_their_mean_size": 3.2}, "r²SCAN-D4 against ωB97M-V": {"on_each_member's_sign": {"agree": 3, "disagree": 0}, "on_each_pair's_order": {"agree": 3, "disagree": 0}, "mean_difference": -0.09, "mean_absolute_difference_as_percent_of_the_mean_size": 1.8, "mean_absolute_difference_in_changes_between_members_as_percent_of_their_mean_size": 8.0}, "B2GP-PLYP-D3(BJ) against ωB97M-V": {"on_each_member's_sign": {"agree": 3, "disagree": 0}, "on_each_pair's_order": {"agree": 3, "disagree": 0}, "mean_difference": -0.0133, "mean_absolute_difference_as_percent_of_the_mean_size": 1.2, "mean_absolute_difference_in_changes_between_members_as_percent_of_their_mean_size": 6.4}, "CCSD(T) against ωB97M-V": {"on_each_member's_sign": {"agree": 2, "disagree": 0}, "on_each_pair's_order": {"agree": 1, "disagree": 0}, "mean_difference": 0.015, "mean_absolute_difference_as_percent_of_the_mean_size": 1.6, "mean_absolute_difference_in_changes_between_members_as_percent_of_their_mean_size": 11.7}}}, {"quantity": "the adiabatic electron affinity, in eV", "methods_and_checks": ["Single points in PySCF, in a triple-zeta basis with diffuse functions (quadruple zeta for CCSD(T)), on ωB97X-D3(BJ) structures, with a shared spin–orbit shift and, unless the value is vertical, zero-point energy. A member may never have been made. Each ion has the lowest form that any start reached. Other isomers weren't searched for, and may lie lower. The check that follows covers only the members that are marked as within it. On 36 measured adiabatic electron affinities of transition metals' compounds (mostly oxides and carbonyls, with only two halides), ωB97M-V is off by a mean of 0.20 eV (9.8%), which passes the limit of 12% that was set beforehand, as do its trends."], "members": [{"member": "PtCp2", "note": "PtCp2⁻ has 1 stretched or broken Pt–C bond (3.18 Å). So this value isn't comparable with an intact ion's.", "ωB97M-V": 1.09, "PBE0-D3(BJ)": 1.16, "r²SCAN-D4": 1.29, "B2GP-PLYP-D3(BJ)": 1.03}, {"member": "PtCp(OH)", "note": "PtCp(OH)⁻ has 1 stretched or broken Pt–C bond (3.24 Å). So this value isn't comparable with an intact ion's.", "ωB97M-V": 1.61, "PBE0-D3(BJ)": 1.61, "r²SCAN-D4": 1.66, "B2GP-PLYP-D3(BJ)": 1.47, "CCSD(T)": 1.54}, {"member": "Pt(OH)2", "note": "The singlet of Pt(OH)2 lies too close to its triplet to be sure of its spin.", "ωB97M-V": 2.44, "PBE0-D3(BJ)": 2.38, "r²SCAN-D4": 2.32, "B2GP-PLYP-D3(BJ)": 2.57, "CCSD(T)": 2.62}], "agreement": {"margin": 0.05, "all methods": {"on_each_member's_sign": {"agree": 3, "disagree": 0}, "on_each_pair's_order": {"agree": 3, "disagree": 0}}, "PBE0-D3(BJ) against ωB97M-V": {"on_each_member's_sign": {"agree": 3, "disagree": 0}, "on_each_pair's_order": {"agree": 3, "disagree": 0}, "mean_difference": 0.00333, "mean_absolute_difference_as_percent_of_the_mean_size": 2.5, "mean_absolute_difference_in_changes_between_members_as_percent_of_their_mean_size": 9.6}, "r²SCAN-D4 against ωB97M-V": {"on_each_member's_sign": {"agree": 3, "disagree": 0}, "on_each_pair's_order": {"agree": 3, "disagree": 0}, "mean_difference": 0.0433, "mean_absolute_difference_as_percent_of_the_mean_size": 7.2, "mean_absolute_difference_in_changes_between_members_as_percent_of_their_mean_size": 23.7}, "B2GP-PLYP-D3(BJ) against ωB97M-V": {"on_each_member's_sign": {"agree": 3, "disagree": 0}, "on_each_pair's_order": {"agree": 3, "disagree": 0}, "mean_difference": -0.0233, "mean_absolute_difference_as_percent_of_the_mean_size": 6.4, "mean_absolute_difference_in_changes_between_members_as_percent_of_their_mean_size": 20.0}, "CCSD(T) against ωB97M-V": {"on_each_member's_sign": {"agree": 2, "disagree": 0}, "on_each_pair's_order": {"agree": 1, "disagree": 0}, "mean_difference": 0.055, "mean_absolute_difference_as_percent_of_the_mean_size": 6.2, "mean_absolute_difference_in_changes_between_members_as_percent_of_their_mean_size": 30.1}}}, {"quantity": "the peak of the total cross section for ionisation by electrons, in Å²", "methods_and_checks": ["The binary-encounter-Bethe (BEB) model, on PySCF's Hartree–Fock orbitals with its threshold moved to DFT's ionisation energy, or on G₀W₀'s levels from ωB97X-D3(BJ). Both have core potentials beyond Ne. On 1 measured peak cross section of a transition metal's compound, BEB on Hartree–Fock's levels is off by 0.30 Å² (2.0%), but that is too few to judge."], "members": [{"member": "PtCp2", "BEB on Hartree–Fock's levels": 28.4, "BEB on G₀W₀'s levels": 33.5}, {"member": "PtCp(OH)", "BEB on Hartree–Fock's levels": 18.0, "BEB on G₀W₀'s levels": 21.4}, {"member": "Pt(OH)2", "note": "The singlet of Pt(OH)2 lies too close to its triplet to be sure of its spin.", "BEB on Hartree–Fock's levels": 8.79, "BEB on G₀W₀'s levels": 10.8}], "agreement": {"BEB on G₀W₀'s levels against BEB on Hartree–Fock's levels": {"on_each_member's_sign": {"agree": 3, "disagree": 0}, "on_each_pair's_order": {"agree": 3, "disagree": 0}, "mean_difference": 3.5, "mean_absolute_difference_as_percent_of_the_mean_size": 19.0, "mean_absolute_difference_in_changes_between_members_as_percent_of_their_mean_size": 15.8}}}, {"quantity": "the mean static electronic polarisability, in Å³", "methods_and_checks": ["ωB97M-V without its VV10 term, in PySCF, with all electrons in x2c-TZVPPall and diffuse functions. The polarisability is the electronic part alone, from the dipole in small static fields. The check that follows covers only the members that are marked as within it. On 16 measured polarisabilities (of hydrides, halides, three metallocenes and OsO4), ωB97M-V is off by a mean of 0.31 Å³ (3.6%), which passes the limit of 6% that was set beforehand, as do its trends."], "members": [{"member": "PtCp2", "ωB97M-V": 22.4}, {"member": "PtCp(OH)", "ωB97M-V": 13.8}, {"member": "Pt(OH)2", "note": "The singlet of Pt(OH)2 lies too close to its triplet to be sure of its spin.", "ωB97M-V": 7.14}]}]}